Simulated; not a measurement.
{"formula": "RuOF3", "space_group": "P2_12_12_1", "property": "infrared spectrum", "method": {"name": "r²SCAN, from the harmonic vibrations at Γ and the Born charges, with those charges from Berry phases, and with the electronic permittivity in HSE06", "program": "dft", "known_error": "In our tests of r²SCAN on 200 measured infrared and Raman lines of 41 crystals, half of the frequencies were within 1.6% and nine in ten within 7%, soft ones worst, but no intensity was compared with a measurement; none of those tests was on a magnet."}, "notes": ["In our tests HSE06's electronic permittivity was 5% below the measured one in MnO, and 7 to 25% below PBEsol+U's in four oxides.", "By symmetry, the optical modes are 15A, seen in Raman spectra alone; and 14B1 + 14B2 + 14B3, seen in both Raman and infrared spectra.", "Only a few kinds of bond are examined in naming a mode's motion, so it may also stretch others.", "The lines are at their harmonic, transverse frequencies. Stability away from Γ wasn't calculated. Intensities are areas, averaged over directions and for a mole of the formula as it's written. A relative one has the largest as 100, and is null where symmetry forbids the line. Brackets give the direction of the field that is absorbed. Only the main shares of the kinetic energy are given.", "The remaining notes are on the crystal's structure and ground state.", "r²SCAN can choose the wrong magnetic order, or give one to a crystal that really has none."], "caution": "Some of these results are doubtful; see the notes after them.", "structure": {"cell": {"a": 4.95, "b": 5.409, "c": 8.999}, "sites": [["Ru", "4a", 0.1444, 0.1319, 0.1419], ["O", "4a", 0.0161, 0.4042, 0.2432], ["F", "4a", 0.0351, 0.8699, 0.7439], ["F", "4a", 0.18, 0.6361, 0.4956], ["F", "4a", 0.2221, 0.1111, 0.5179]], "relaxed_in": "r²SCAN", "starting_structure": "a guess, made by putting other elements into another crystal's structure, and relaxing or resizing it with learned potentials"}, "values": {"infrared_active_lines": 42, "strongest_line_cm-1": 814, "its_intensity_km_per_mol": 1186, "total_intensity_km_per_mol": 3401, "highest_polar_longitudinal_frequency_cm-1": 875, "lines": [{"frequency_cm-1": 53, "symmetry": "A", "relative_intensity": null, "raman_active": true, "kinetic_energy": "Ru 45%, F 37%, O 18%"}, {"frequency_cm-1": 88, "symmetry": "A", "relative_intensity": null, "raman_active": true, "kinetic_energy": "F 66%, Ru 26%"}, {"frequency_cm-1": 97, "symmetry": "A", "relative_intensity": null, "raman_active": true, "kinetic_energy": "F 69%, O 16%"}, {"frequency_cm-1": 111, "symmetry": "B1 (∥ c)", "relative_intensity": 0, "raman_active": true, "kinetic_energy": "F 47%, Ru 35%, O 18%"}, {"frequency_cm-1": 115, "symmetry": "B2 (∥ b)", "relative_intensity": 0, "raman_active": true, "kinetic_energy": "F 75%, O 19%"}, {"frequency_cm-1": 130, "symmetry": "B3 (∥ a)", "relative_intensity": 0, "raman_active": true, "kinetic_energy": "F 83%"}, {"frequency_cm-1": 134, "symmetry": "B2 (∥ b)", "relative_intensity": 0, "raman_active": true, "kinetic_energy": "F 70%, Ru 15%"}, {"frequency_cm-1": 143, "symmetry": "B3 (∥ a)", "relative_intensity": 0, "raman_active": true, "kinetic_energy": "F 55%, Ru 33%"}, {"frequency_cm-1": 154, "symmetry": "B1 (∥ c)", "relative_intensity": 0, "raman_active": true, "kinetic_energy": "F 83%"}, {"frequency_cm-1": 159, "symmetry": "B2 (∥ b)", "relative_intensity": 0, "raman_active": true, "kinetic_energy": "F 48%, Ru 45%"}, {"frequency_cm-1": 169, "symmetry": "B1 (∥ c)", "relative_intensity": 0, "raman_active": true, "kinetic_energy": "F 83%"}, {"frequency_cm-1": 181, "symmetry": "A", "relative_intensity": null, "raman_active": true, "kinetic_energy": "F 66%, Ru 28%"}, {"frequency_cm-1": 198, "symmetry": "A", "relative_intensity": null, "raman_active": true, "kinetic_energy": "F 73%, Ru 25%"}, {"frequency_cm-1": 199, "symmetry": "B3 (∥ a)", "relative_intensity": 0, "raman_active": true, "kinetic_energy": "F 84%"}, {"frequency_cm-1": 215, "symmetry": "B2 (∥ b)", "relative_intensity": 0, "raman_active": true, "kinetic_energy": "F 81%, Ru 17%"}, {"frequency_cm-1": 215, "symmetry": "B3 (∥ a)", "relative_intensity": 0, "raman_active": true, "kinetic_energy": "F 73%, Ru 22%"}, {"frequency_cm-1": 227, "symmetry": "B1 (∥ c)", "relative_intensity": 0, "raman_active": true, "kinetic_energy": "F 70%, Ru 28%"}, {"frequency_cm-1": 240, "symmetry": "A", "relative_intensity": null, "raman_active": true, "kinetic_energy": "F 88%"}, {"frequency_cm-1": 240, "symmetry": "B2 (∥ b)", "relative_intensity": 0, "raman_active": true, "kinetic_energy": "F 89%"}, {"frequency_cm-1": 253, "symmetry": "B3 (∥ a)", "relative_intensity": 0, "raman_active": true, "kinetic_energy": "F 88%"}, {"frequency_cm-1": 261, "symmetry": "A", "relative_intensity": null, "raman_active": true, "kinetic_energy": "F 88%"}, {"frequency_cm-1": 275, "symmetry": "B1 (∥ c)", "relative_intensity": 2, "raman_active": true, "kinetic_energy": "F 72%, Ru 28%"}, {"frequency_cm-1": 277, "symmetry": "B3 (∥ a)", "relative_intensity": 0, "raman_active": true, "kinetic_energy": "F 85%"}, {"frequency_cm-1": 286, "symmetry": "B2 (∥ b)", "relative_intensity": 0, "raman_active": true, "kinetic_energy": "F 89%"}, {"frequency_cm-1": 297, "symmetry": "B1 (∥ c)", "relative_intensity": 0, "raman_active": true, "kinetic_energy": "F 84%"}, {"frequency_cm-1": 300, "symmetry": "B1 (∥ c)", "relative_intensity": 0, "raman_active": true, "kinetic_energy": "F 93%"}, {"frequency_cm-1": 322, "symmetry": "B2 (∥ b)", "relative_intensity": 3, "raman_active": true, "kinetic_energy": "Ru 61%, F 28%"}, {"frequency_cm-1": 323, "symmetry": "A", "relative_intensity": null, "raman_active": true, "kinetic_energy": "Ru 57%, F 26%, O 17%"}, {"frequency_cm-1": 328, "symmetry": "B2 (∥ b)", "relative_intensity": 0, "raman_active": true, "kinetic_energy": "F 69%, O 29%"}, {"frequency_cm-1": 331, "symmetry": "A", "relative_intensity": null, "raman_active": true, "kinetic_energy": "F 76%"}, {"frequency_cm-1": 333, "symmetry": "B3 (∥ a)", "relative_intensity": 2, "raman_active": true, "kinetic_energy": "F 76%, Ru 23%"}, {"frequency_cm-1": 348, "symmetry": "B3 (∥ a)", "relative_intensity": 0, "raman_active": true, "kinetic_energy": "Ru 48%, F 42%"}, {"frequency_cm-1": 366, "symmetry": "A", "relative_intensity": null, "raman_active": true, "kinetic_energy": "O 47%, Ru 28%, F 25%"}, {"frequency_cm-1": 375, "symmetry": "B1 (∥ c)", "relative_intensity": 3, "raman_active": true, "kinetic_energy": "O 45%, F 31%, Ru 24%"}, {"frequency_cm-1": 379, "symmetry": "B2 (∥ b)", "relative_intensity": 2, "raman_active": true, "kinetic_energy": "O 57%, F 24%, Ru 19%"}, {"frequency_cm-1": 383, "symmetry": "B3 (∥ a)", "relative_intensity": 1, "raman_active": true, "kinetic_energy": "O 86%"}, {"frequency_cm-1": 388, "symmetry": "B1 (∥ c)", "relative_intensity": 0, "raman_active": true, "kinetic_energy": "O 41%, F 40%, Ru 18%"}, {"frequency_cm-1": 389, "symmetry": "B2 (∥ b)", "relative_intensity": 0, "raman_active": true, "kinetic_energy": "O 54%, F 39%"}, {"frequency_cm-1": 391, "symmetry": "A", "relative_intensity": null, "raman_active": true, "kinetic_energy": "O 73%, F 23%"}, {"frequency_cm-1": 433, "symmetry": "B1 (∥ c)", "relative_intensity": 15, "raman_active": true, "kinetic_energy": "O 64%, Ru 20%, F 17%"}, {"frequency_cm-1": 447, "symmetry": "B3 (∥ a)", "relative_intensity": 4, "raman_active": true, "kinetic_energy": "O 64%, Ru 19%, F 17%"}, {"frequency_cm-1": 466, "symmetry": "B3 (∥ a)", "relative_intensity": 18, "raman_active": true, "kinetic_energy": "F 94%", "motion": "stretches Ru–F"}, {"frequency_cm-1": 469, "symmetry": "A", "relative_intensity": null, "raman_active": true, "kinetic_energy": "F 94%", "motion": "stretches Ru–F"}, {"frequency_cm-1": 480, "symmetry": "B1 (∥ c)", "relative_intensity": 34, "raman_active": true, "kinetic_energy": "F 79%", "motion": "stretches Ru–F"}, {"frequency_cm-1": 528, "symmetry": "B2 (∥ b)", "relative_intensity": 29, "raman_active": true, "kinetic_energy": "F 90%", "motion": "stretches Ru–F"}, {"frequency_cm-1": 639, "symmetry": "B1 (∥ c)", "relative_intensity": 17, "raman_active": true, "kinetic_energy": "F 82%, Ru 17%", "motion": "stretches Ru–F"}, {"frequency_cm-1": 650, "symmetry": "A", "relative_intensity": null, "raman_active": true, "kinetic_energy": "F 83%, Ru 17%", "motion": "stretches Ru–F"}, {"frequency_cm-1": 651, "symmetry": "B3 (∥ a)", "relative_intensity": 31, "raman_active": true, "kinetic_energy": "F 84%, Ru 16%", "motion": "stretches Ru–F"}, {"frequency_cm-1": 658, "symmetry": "B1 (∥ c)", "relative_intensity": 0, "raman_active": true, "kinetic_energy": "F 83%, Ru 17%", "motion": "stretches Ru–F"}, {"frequency_cm-1": 671, "symmetry": "B3 (∥ a)", "relative_intensity": 1, "raman_active": true, "kinetic_energy": "F 81%, Ru 19%", "motion": "stretches Ru–F"}, {"frequency_cm-1": 675, "symmetry": "B2 (∥ b)", "relative_intensity": 10, "raman_active": true, "kinetic_energy": "F 80%, Ru 20%", "motion": "stretches Ru–F"}, {"frequency_cm-1": 684, "symmetry": "B2 (∥ b)", "relative_intensity": 8, "raman_active": true, "kinetic_energy": "F 85%", "motion": "stretches Ru–F"}, {"frequency_cm-1": 685, "symmetry": "A", "relative_intensity": null, "raman_active": true, "kinetic_energy": "F 85%, Ru 15%", "motion": "stretches Ru–F"}, {"frequency_cm-1": 810, "symmetry": "A", "relative_intensity": null, "raman_active": true, "kinetic_energy": "O 93%", "motion": "stretches Ru–O"}, {"frequency_cm-1": 814, "symmetry": "B2 (∥ b)", "relative_intensity": 100, "raman_active": true, "kinetic_energy": "O 92%", "motion": "stretches Ru–O"}, {"frequency_cm-1": 855, "symmetry": "B3 (∥ a)", "relative_intensity": 1, "raman_active": true, "kinetic_energy": "O 95%", "motion": "stretches Ru–O"}, {"frequency_cm-1": 855, "symmetry": "B1 (∥ c)", "relative_intensity": 2, "raman_active": true, "kinetic_energy": "O 94%", "motion": "stretches Ru–O"}]}, "ground_state": {"method": "r²SCAN", "program": "dft", "energy_above_hull_meV_per_atom": 0, "magnetic_order": "antiferromagnetic"}, "notes_on_the_results": {"notes": ["For one entry of the Born tensor of the site Ru, r²SCAN gives 6.25 e and HSE06 gives 8.62 e. So large a difference is rare in our runs, and either calculation's Born charges may be far off, as may any figure that rests on them.", "The Born charges, as means over directions and each element's atoms, are 5.25 for Ru, −1.67 for O and −1.19 for F. A line's dipole needn't follow from the mean Born charges, since their principal values run from −4.25 to −0.25 for O and from −3.72 to −0.20 for F.", "The remaining notes are on the crystal's structure and ground state.", "Without a U, the gap in r²SCAN of a compound with moments on an open d shell can be several times too narrow.", "The ground state leaves out spin–orbit coupling, which is strong on Ru, and can change or remove the moments, and with them the order and any gap."]}, "run_times": {"this_property": ["r²SCAN finite-difference Γ-point phonons with their ground state (20 atoms, 100 k-points, spin-polarised): 12 min on 16 vCPUs (AMD EPYC).", "r²SCAN single point with Berry-phase polarisation, 31 runs (20 atoms, 280 k-points, spin-polarised): 37 to 83 s each on 16 vCPUs (AMD EPYC), summing to 29 min.", "HSE06 single point (20 atoms, 36 k-points, spin-polarised): 62 s on 16 vCPUs (AMD EPYC).", "HSE06 DFPT permittivity and Born charges with their ground state (20 atoms, 36 k-points, further k-points of its own for the field's response, spin-polarised): 11 min on 32 vCPUs (AMD EPYC).", "Together these used 17 vCPU-hours."]}}